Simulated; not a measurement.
{"formula": "IrSbTe", "space_group": "P2_13", "property": "Seebeck coefficient against doping and temperature", "of": {"carriers": "holes"}, "method": {"name": "Boltzmann equation at a constant relaxation time, on HSE06's bands with spin–orbit coupling, as our own script fitted them to its levels and r²SCAN's", "program": "The DFT code and BoltzTraP2 26.3.1", "known_error": "In our tests on 16 doped crystals with gaps under 1 eV in r²SCAN, it missed 66 measured coefficients by 20 μV/K in the median, and nine in ten by under 70."}, "notes": ["BoltzTraP2 interpolated the bands from 227 k-points that symmetry leaves distinct, and misses further points near the edges by about 2 meV.", "Each mass is that of one parabolic band with as many holes and the same conductivity or Seebeck coefficient.", "While one sign of carrier conducts, the coefficient depends on how the relaxation time changes with energy, and not on its length. The second set of values has scattering in proportion to the density of states, which in doped crystals missed measurements by more, nearly always falling short, and sometimes had the wrong sign.", "The highest power factor is sought among the dopings of 10¹⁷ to 10²¹ per cm³ that give the coefficient the carriers' own sign, and leave the Fermi level within 0.5 eV of the gap.", "Doping only moves the Fermi level in the static crystal's bands, which is crude at 10²¹ per cm³. Phonon drag and polarons are left out, and whether the crystal can be so doped or so heated isn't calculated."], "caution": "Some of these results are doubtful; see the notes after them.", "structure": {"cell": {"a": 6.448}, "sites": [["Ir", "4a", 0.0021, 0.0021, 0.0021], ["Sb", "4a", 0.6268, 0.6268, 0.6268], ["Te", "4a", 0.3749, 0.3749, 0.3749]], "relaxed_in": "r²SCAN", "starting_structure": "a calculated one from the Materials Project"}, "values": {"net_doping_per_cm3": [1e+18, 1e+19, 1e+20, 1e+21], "seebeck_coefficient_microvolt_per_K": {"300 K": [542, 348, 179, 67], "600 K": [665, 468, 276, 110], "900 K": [713, 521, 325, 140]}, "seebeck_coefficient_with_scattering_by_density_of_states_microvolt_per_K": {"300 K": [448, 254, 90, 16], "600 K": [566, 369, 182, 52], "900 K": [622, 439, 246, 85]}, "conductivity_over_relaxation_time_1e18_per_ohm_m_s": {"300 K": [0.087, 0.87, 8.2, 60], "600 K": [0.069, 0.68, 6.6, 52], "900 K": [0.055, 0.54, 5.3, 44]}, "undoped_seebeck_coefficient_microvolt_per_K": {"600 K": 534, "900 K": 330}, "undoped_seebeck_coefficient_with_scattering_by_density_of_states_microvolt_per_K": {"600 K": -47, "900 K": -108}, "undoped_conductivity_over_relaxation_time_1e18_per_ohm_m_s": {"600 K": 6.6e-05, "900 K": 0.0065}, "undoped_carriers_of_each_sign_per_cm3": {"600 K": 680000000000000.0, "900 K": 7.9e+16}, "fermi_level_below_the_valence_band_top_eV": {"300 K": [-0.09, -0.03, 0.04, 0.17], "600 K": [-0.26, -0.14, -0.01, 0.15], "900 K": [-0.46, -0.28, -0.1, 0.12]}, "conductivity_mass_in_electron_masses": {"300 K": [0.32, 0.33, 0.35, 0.47], "600 K": [0.41, 0.41, 0.43, 0.54], "900 K": [0.52, 0.52, 0.53, 0.64]}, "seebeck_mass_in_electron_masses": {"300 K": [1.5, 1.5, 1.7, 2.3], "600 K": [1.9, 1.9, 2.0, 2.0], "900 K": [1.9, 1.9, 1.9, 1.8]}, "highest_power_factor_over_relaxation_time_1e10_W_per_m_K2_s": {"300 K": 32, "600 K": 72, "900 K": 92}, "doping_at_that_power_factor_per_cm3": {"300 K": 4e+20, "600 K": 5e+20, "900 K": 6e+20}, "seebeck_coefficient_at_that_power_factor_microvolt_per_K": {"300 K": 106, "600 K": 160, "900 K": 179}, "gap_of_these_bands_eV": 1.22}, "ground_state": {"method": "r²SCAN", "program": "dft", "energy_above_hull_meV_per_atom": 0, "magnetic_order": "none"}, "notes_on_the_results": {"notes": ["The bands are r²SCAN's, corrected by a fit to HSE06's own levels at 34 k-points. Near the edges the fit misses a point that is left out of it by about 5 meV, on average.", "The bands have a gap of 1.22 eV, against a gap of 0.90 eV in r²SCAN with spin–orbit coupling.", "Within 0.3 eV of their top, the valence bands have maxima at a point near k = (0.35, 0, 0.33) (12 valleys, in one spin–orbit branch), at a point near k = (0.35, 0, 0.33) (12 valleys, in one spin–orbit branch, 0.05 eV lower), at a point near k = (0.25, 0, 0) (6 valleys, in one spin–orbit branch, 0.10 eV lower) and at a point near k = (0.25, 0, 0) (6 valleys, in one spin–orbit branch, 0.17 eV lower). Here k is in the reciprocal axes of the conventional cell. Valleys with a barrier of under 15 meV between them count as one. Where the coupling parts the spins, a valley that is named for a point may lie beside it.", "At 900 K and light doping, the undoped crystal's own electrons and holes shrink the second set's values, which then hang on the gap.", "The undoped values hang on the gap, and the coefficient above all on the assumption that electrons and holes have the same relaxation time. At 600 and 900 K the two sets disagree even in its sign, so the bands alone don't settle it. At 600 and 900 K they hold only for a perfect crystal, since a real one's defects can outnumber so few carriers. At 600 K the coefficient can be tens of μV/K off, since the sums count no state over 18 kT from the Fermi level. At 300 K the gap is too wide for the sums to give them.", "The remaining notes are on the crystal's structure and ground state.", "Without spin–orbit coupling, a narrow gap in r²SCAN of a compound of Sb, Te, Hg or Tl can be too wide as well as too narrow."]}, "run_times": {"this_property": ["r²SCAN+SOC single point with band energies, 5 runs (12 atoms, 32 k-points): from 24 s (bands at 15 k-points) to 79 s (bands at 79 k-points) on 16 vCPUs (AMD EPYC), summing to 4.2 min.", "r²SCAN+SOC single point with band energies (12 atoms, 32 k-points, bands at 4 k-points): 37 s on 4 vCPUs (AMD EPYC).", "Gaussian-process model of a hybrid's correction to the bands, 3 runs: 2 to 3 s each on 4 vCPUs (Intel Xeon), summing to 8 s.", "HSE06+SOC single point with band energies, 5 runs (12 atoms, 3×3×3 k-mesh, bands at 6 k-points, light settings): 2.4 to 3.6 min each on 32 vCPUs, summing to 14 min.", "BoltzTraP2, band interpolation and Boltzmann transport (12 atoms, 20 bands, 227 irreducible k-points): 5 s on 4 vCPUs (Intel Xeon).", "BoltzTraP2, band interpolation and search for valleys (12 atoms, 20 bands, 227 irreducible k-points): 3 s on 4 vCPUs (Intel Xeon).", "Together these used 8.7 vCPU-hours."]}}